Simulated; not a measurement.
{"formula": "VCr2Pt8", "space_group": "Immm", "property": "altermagnetism and spin splitting", "method": {"name": "r²SCAN", "program": "dft", "known_error": "Its classing of a given order agreed with a second analysis for all 137 antiferromagnets in our tests, so it is as sure as the calculated order and structure."}, "notes": ["These values belong to the calculated collinear order, which may well not be the real one, and another order would have others.", "In the calculated order, spins are opposed in all of the Cr–Cr pairs at 3.70 Å and in none at 3.85 Å. The real crystal's pattern can be another.", "The values leave out spin–orbit coupling.", "The remaining notes are on the crystal's structure and ground state.", "r²SCAN puts the magnetic metals Cr, Fe and Co too low in energy beside many of their compounds, so one that has been made can seem unstable, most of all where that element is among its competing phases.", "r²SCAN can give a metal moments that are too large, or that the real one lacks, and can choose the wrong order."], "structure": {"cell": {"a": 3.847, "b": 7.687, "c": 11.49}, "sites": [["V", "2a", 0, 0, 0], ["Cr", "4i", 0, 0, 0.339], ["Pt", "4h", 0, 0.2413, 0.5], ["Pt", "4j", 0.5, 0, 0.1626], ["Pt", "8l", 0, 0.2548, 0.1633]], "relaxed_in": "r²SCAN", "starting_structure": "a calculated one from the Alexandria database"}, "values": {"is_altermagnet": false, "largest_spin_moment_within_a_sphere_μB": 2.99}, "ground_state": {"method": "r²SCAN", "program": "dft", "energy_above_hull_meV_per_atom": 100, "magnetic_order": "antiferromagnetic"}, "notes_on_the_results": {"notes": ["It isn't an altermagnet, since an inversion takes one spin's atoms to the other's, which makes the two spins' bands the same at every k-point. None of the orders that were searched is one."]}}